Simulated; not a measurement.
{"formula": "Pd5CuAl6", "space_group": "Cmmm", "property": "optical response and colour of a metal", "method": {"name": "r²SCAN", "program": "dft", "known_error": "In our tests on 21 metals, its reflectance near 633 nm missed the measured one by 4 percentage points in the median, but by 19 to 28 in copper, TiN and AuAl₂, and in an earlier test by 38 in VN."}, "notes": ["The spectrum is that of independent particles, without local fields or spin–orbit coupling. The free electrons' damping isn't calculated, but taken as 0.1 eV. The transitions between bands are smeared by 0.1 eV, and their lifetimes, which would smooth peaks and dips, are left out.", "A reflectance is a flat surface's at normal incidence, and the colour is that of its mirror reflection in daylight. They and ε are means over polarisations. The film is free-standing and has that mean ε, and the sunlight is AM1.5G. The sphere is far smaller than the wavelength, and a value for a range is a mean over photon energy. The dip is the lowest clear local minimum from 390 to 750 nm, and its place is only rough.", "The lowest plasmon is taken as the first energy at which ε₁ rises through zero with an ε₂ under 2, or under 5 if that zero is sharp. The strongest peak of energy loss can lie far higher."], "values": {"unscreened_plasma_energy_of_free_electrons_eV": 6.99, "least_unscreened_plasma_energy_over_polarisations_eV": 6.53, "polarisation_of_plasmon_and_onset": "none, as they are those of the mean ε", "lowest_plasmon_eV": 2.21, "interband_onset_eV": null, "width_of_clear_window_above_plasmon_eV": 0.0, "reflectance_percent": {"450 nm": 40, "550 nm": 25, "633 nm": 73, "650 nm": 79}, "permittivity_at_633_nm": {"ε1": -5.8, "ε2": 2.9}, "dip_in_reflectance": {"wavelength_nm": 550, "reflectance_percent": 25}, "interband_ε2": {"0.5 eV": 57, "0.75 eV": 26, "1 eV": 9.7, "1.25 eV": 4.5, "1.5 eV": 2.9, "2 eV": 2.4, "3 eV": 11, "5 eV": 5.5}, "plasmonic_quality_−ε1/ε2_at_633_nm": 2.0, "colour_CIELAB": {"L*": 68, "a*": 32, "b*": -2, "C*": 32}, "sunlight_absorbed_by_an_opaque_piece_percent": 28, "daylight_through_a_10_nm_film_percent": 61, "width_of_hyperbolic_range_eV": 0.0, "absorption_of_a_small_sphere_in_water_um2_per_um3": {"400 to 700 nm": 28, "700 to 1350 nm": 2.1}, "mean_interband_ε2_from_800_to_2500_nm": 17}, "structure": {"cell": {"a": 4.288, "b": 12.867, "c": 6.093}, "sites": [["Pd", "2a", 0, 0, 0], ["Pd", "4i", 0, 0.3329, 0], ["Pd", "4j", 0, 0.3335, 0.5], ["Cu", "2d", 0, 0, 0.5], ["Al", "4l", 0, 0.5, 0.2536], ["Al", "8n", 0, 0.1652, 0.2515]], "relaxed_in": "r²SCAN", "starting_structure": "a calculated one from the Alexandria database"}, "ground_state": {"method": "r²SCAN", "program": "dft", "energy_above_hull_meV_per_atom": 24, "magnetic_order": "none"}, "notes_on_the_results": {"notes": ["The free electrons' plasma energy is 6.99 eV (7.2 along a, 6.5 along b and 7.2 along c). With the transitions between bands, the lowest plasmon lies at 2.21 eV, where the mean ε₁ rises through zero and ε₂, with the free electrons' part, is 3.9. With such a loss a zero counts only if its width is under a fifth of its energy, and this one's width is 0.35 eV. By axis, the lowest plasmons are: none under 8 eV (a zero at 2.25 eV is too damped) along a, 2.19 eV along b and 2.19 eV along c.", "Up to 8 eV, the mean ε₂ of the transitions between bands has local peaks of 11 at 3.0 eV and 6.6 at 5.6 eV. It is already over 1 at 0.3 eV, the lowest energy that is looked at, so no onset is given. It is over 1 at the plasmon, so no clear window, in which it would stay under 1, opens there.", "At 633 nm, depending on the polarisation, it reflects 68% along a, 74% along b and 78% along c, a contrast of 10 points.", "Between 0.5 and 5 eV, a small sphere of it in water absorbs with its most prominent peak at 2.05 eV, where its cross-section for each volume is 75 μm² per μm³ and ε is −3.7 + 2.3i for the polarisation that absorbs most. The sphere's plasmon needs ε₁ near −3.5 and a small ε₂.", "From 3.24 eV to 3.68 eV, ε₁ is negative for one polarisation and positive for another, and that is the widest of several such stretches. But to count as hyperbolic it has to be larger in size than ε₂ in both, and no such range is 0.05 eV wide. Within that stretch it comes nearest at 3.38 eV, where ε is 0.20 + 9.9i along a, −0.14 + 11i along b and −0.20 + 11i along c.", "The remaining notes are on the crystal's structure and ground state.", "The crystal's relaxation began in space group P2/m with 12 atoms in the primitive cell, and ended within 0.03 Å of the higher symmetry of space group Cmmm."]}, "run_times": {"this_property": ["r²SCAN single point with independent-particle optics (12 atoms, 350 k-points, 175-point k-mesh for the optics, 144 bands, k·p interpolation between the k-points): 60 s on 16 vCPUs (AMD EPYC)."]}}